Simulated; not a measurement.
{"formula": "Zn5SeS4", "space_group": "P3m1", "property": "elastic stiffness", "method": {"name": "r²SCAN, from the stresses under strains of about 1% with the atoms relaxed, at 0 K", "program": "dft", "known_error": "In our tests of r²SCAN on semiconductors and insulators without moments, the bulk modulus was typically 6% from the measured one (167 crystals), and the shear modulus 4%, mostly too high (57)."}, "notes": ["The constants are the independent ones, in Voigt's notation, with x along a and y in the plane of a and b.", "The first three moduli are a polycrystal's, as Hill's means of Reuss's and Voigt's bounds, and they give the sound speeds and the Debye temperature. The hydrostatic bulk modulus is a single crystal's, in the limit of zero pressure. The minimum conductivity is Cahill's estimate of what vibrations alone would carry in the same solid fully disordered, at high temperature, and isn't the crystal's.", "An elastically stable crystal can still have unstable vibrations.", "The remaining notes are on the crystal's structure and ground state.", "The gap in r²SCAN is typically 20 to 30% too narrow, by our tests."], "caution": "The crystal's structure or ground state is in some doubt; see the notes after the results.", "structure": {"cell": {"a": 3.845, "c": 31.56}, "sites": [["Zn", "1a", 0, 0, 0], ["Zn", "1a", 0, 0, 0.1965], ["Zn", "1a", 0, 0, 0.3933], ["Zn", "1a", 0, 0, 0.59], ["Zn", "1a", 0, 0, 0.7951], ["Zn", "1b", "1/3", "2/3", 0.0982], ["Zn", "1b", "1/3", "2/3", 0.2949], ["Zn", "1b", "1/3", "2/3", 0.4916], ["Zn", "1b", "1/3", "2/3", 0.688], ["Zn", "1b", "1/3", "2/3", 0.8929], ["Se", "1a", 0, 0, 0.7173], ["Se", "1a", 0, 0, 0.9222], ["S", "1a", 0, 0, 0.1224], ["S", "1a", 0, 0, 0.3191], ["S", "1a", 0, 0, 0.5158], ["S", "1b", "1/3", "2/3", 0.024], ["S", "1b", "1/3", "2/3", 0.2208], ["S", "1b", "1/3", "2/3", 0.4175], ["S", "1b", "1/3", "2/3", 0.6142], ["S", "1b", "1/3", "2/3", 0.8191]], "relaxed_in": "r²SCAN", "starting_structure": "a calculated one from the Alexandria database"}, "values": {"bulk_modulus_GPa": 75.0, "shear_modulus_GPa": 33.9, "young_modulus_GPa": 88.3, "poisson_ratio": 0.3, "elastically_stable": true, "elastic_constants_GPa": {"C11": 123, "C12": 56.2, "C13": 42.9, "C33": 146, "C44": 28.3, "C14": -0.3}, "density_g_per_cm3": 4.39, "hydrostatic_bulk_modulus_GPa": 75.0, "bulk_modulus_bounds_GPa": [75.0, 75.0], "shear_modulus_bounds_GPa": [33.1, 34.6], "universal_anisotropy_index": 0.22, "bulk_over_shear_modulus": 2.22, "young_moduli_along_x_y_z_GPa": [92.7, 92.7, 126], "linear_compressibilities_along_x_y_z_per_TPa": [4.6, 4.6, 4.14], "longitudinal_sound_speed_km_per_s": 5.23, "transverse_sound_speed_km_per_s": 2.78, "mean_sound_speed_km_per_s": 3.1, "debye_temperature_K": 339, "minimum_lattice_thermal_conductivity_W_per_m_K": 0.81}, "ground_state": {"method": "r²SCAN", "program": "dft", "energy_above_hull_meV_per_atom": 11, "magnetic_order": "none"}, "notes_on_the_results": {"notes": ["The remaining notes are on the crystal's structure and ground state.", "Another structure of this formula, one from the Materials Project in space group I-4m2, lies 5 meV per atom below the crystal."]}, "run_times": {"this_property": ["r²SCAN relaxation in a fixed cell for the elastic constants, 4 runs (20 atoms, 64 k-points): from 32 s (4 steps) to 39 s (5 steps) on 16 vCPUs (AMD EPYC), summing to 2.3 min."]}}